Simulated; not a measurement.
{"formula": "Tl3YPu2Se6", "space_group": "C2/m", "property": "electric field gradients and quadrupole couplings", "method": {"name": "r²SCAN+rVV10", "program": "dft", "known_error": "In our tests on 74 crystals, none a known magnet or with a U, 83 quadrupole couplings lay typically 10% from the measured ones, but small ones can be far off, and in four salts with nearly degenerate d orbitals Fe's Mössbauer splittings were mostly 1.6 to 3 times too large."}, "notes": ["The gradients are for atoms at rest. Vzz is the tensor's principal value of largest size. A site's number counts its element's sites in the structure's order.", "Spin–orbit coupling is left out, which can move the gradients at and beside Tl and Pu. In our tests it moved some heavy elements' by next to nothing, and Bi's in Bi₂Se₃ by over half.", "We haven't compared a gradient at Tl1 and Tl2 with measurement, so the known error doesn't cover it.", "The gradients are those of the magnetic state, whose order, uneven filling of the orbitals or slight distortion can give a site a gradient or an asymmetry that the structure's symmetry forbids. Where it makes a site's atoms differ, the largest is given.", "The remaining notes are on the crystal's structure and ground state.", "A partly filled 5f shell has several states in r²SCAN, and a calculation can end in one that is up to 0.1 eV per atom above the lowest, with another gap and another ranking of the magnetic orders.", "r²SCAN puts the filled 5f levels of plutonium too high and the empty ones too low, so the real gap may be much wider than r²SCAN's.", "With spin–orbit coupling a gap in r²SCAN+rVV10 is usually too narrow, so it needn't be nearer the real one than the gap without.", "r²SCAN+rVV10 can choose the wrong magnetic order, or give one to a crystal that really has none."], "caution": "The crystal's structure or ground state is in some doubt; see the notes after the results.", "values": {"sites": {"Tl1": {"Vzz_1e21_V_per_m2": -5.46, "asymmetry": 0.32}, "Tl2": {"Vzz_1e21_V_per_m2": -5.15, "asymmetry": 0.04}, "Y": {"Vzz_1e21_V_per_m2": 0.99, "asymmetry": 0.48}, "Pu": {"Vzz_1e21_V_per_m2": null}, "Se1": {"Vzz_1e21_V_per_m2": 3.74, "asymmetry": 0.77, "Vzz_axis": "at 55° to its shortest bond (to Y)"}, "Se2": {"Vzz_1e21_V_per_m2": 3.5, "asymmetry": 0.4, "Vzz_axis": "at 56° to its shortest bond (to Y)"}}}, "structure": {"cell": {"a": 7.279, "b": 12.725, "c": 8.015, "beta": 107.89}, "sites": [["Tl", "2a", 0, 0, 0], ["Tl", "4g", 0, 0.3318, 0], ["Y", "2d", 0, 0.5, 0.5], ["Pu", "4h", 0, 0.1665, 0.5], ["Se", "4i", 0.2411, 0, 0.7088], ["Se", "8j", 0.2332, 0.3362, 0.7075]], "relaxed_in": "r²SCAN+rVV10", "starting_structure": "a calculated one from the Alexandria database"}, "ground_state": {"method": "r²SCAN+rVV10", "program": "dft", "energy_above_hull_meV_per_atom": 0, "magnetic_order": "antiferromagnetic", "kind_of_order_is_decided_in_this_method": false}, "notes_on_the_results": {"notes": ["In 10²¹ V/m², Vzz comes out as +12.2 (asymmetry 0.00) at Pu. That isn't given as a value, since the f shell may be partly filled, and this calculation can't be relied on for which of its orbitals are filled.", "By Löwdin's projections, Se1's p orbital along the axis of Vzz holds 1.49 electrons, and the two across it 1.54 each on average; Se2's p orbital along the axis of Vzz holds 1.50 electrons, and the two across it 1.54 each on average. These counts move charge from anions to cations, so they compare only between sites with like neighbours, and to about 0.03 electron. In our tests an imbalance of under 0.2 electron followed the gradient poorly.", "The remaining notes are on the crystal's structure and ground state.", "The ground state's moments on plutonium are the spins alone, without the orbital moments that spin–orbit coupling brings. The real moments on plutonium, and their order, may be quite different, or they may vanish.", "The ground state's band edges weren't searched for again with spin–orbit coupling, so its gap with that may be too wide."]}, "run_times": {"this_property": ["r²SCAN+rVV10 single point with electric field gradients (24 atoms, 72 k-points, spin-polarised): 62 s on 16 vCPUs (AMD EPYC).", "r²SCAN+rVV10 single point (24 atoms, 72 k-points, spin-polarised): 3.7 min on 16 vCPUs (Intel Xeon).", "Together these used 76 vCPU-minutes."]}}